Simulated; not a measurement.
{"formula": "Mn3VBr8", "space_group": "R-3m", "property": "Bader charges", "method": {"name": "r²SCAN+U+rVV10 (U = 1.7 eV on Mn and 1 eV on V), with Bader's analysis of the density", "program": "our DFT code", "known_error": "In our tests on over 100 crystals, our DFT code's and VASP's mean charges of an element differed by 0.01 e in the median, and by about 0.3 e at most, in perchlorates, where our DFT code's match a calculation with all the electrons."}, "notes": ["A Bader charge is not an oxidation state: in a salt it's usually smaller, and in an alloy it also counts how the atoms share the space.", "Our own script averages the atoms' charges, and gives any maximum of the density on a bond between two like atoms of a non-metal or metalloid to those atoms.", "The remaining notes are on the crystal's structure and ground state.", "In our tests on five chlorides and bromides, the gap in r²SCAN with a U was up to 1.5 eV too narrow.", "r²SCAN+U+rVV10 can choose the wrong magnetic order, or give one to a crystal that really has none."], "structure": {"cell": {"a": 7.67, "c": 18.798}, "sites": [["Mn", "9d", 0.5, 0, 0.5], ["V", "3b", 0, 0, 0.5], ["Br", "6c", 0, 0, 0.2475], ["Br", "18h", 0.1645, 0.8355, 0.5805]], "relaxed_in": "r²SCAN+U+rVV10 (U = 1.7 eV on Mn and 1 eV on V)", "starting_structure": "a guess, made by putting other elements into another crystal's structure, and relaxing or resizing it with learned potentials"}, "values": {"mean_charges_e": {"Mn": 1.35, "V": 1.35, "Br": -0.67}, "mean_basin_volumes_Å3": {"Mn": 12.1, "V": 12.2, "Br": 33.8}}, "ground_state": {"method": "r²SCAN+U+rVV10", "program": "our DFT code", "energy_above_hull_meV_per_atom": 0, "magnetic_order": "antiferromagnetic"}, "run_times": {"this_property": ["Our DFT code, r²SCAN+U+rVV10 single point with Bader charges (24 atoms, 64 k-points, spin-polarised): 34 s on 16 vCPUs (Intel Xeon)."]}}